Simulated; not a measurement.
{"formula": "SrYIr4", "space_group": "F-43m", "property": "electric field gradients and quadrupole couplings", "method": {"name": "r²SCAN", "program": "dft", "known_error": "These runs use's own PAW data, which differ from the ground state's."}, "notes": ["The gradients are for atoms at rest. Vzz is the tensor's principal value of largest size. A coupling is the size of eQVzz/h, for the isotope's tabulated quadrupole moment Q (Stone, IAEA, INDC(NDS)-0833, 2021).", "Spin–orbit coupling is left out, which can move the gradients at and beside Ir. In our tests it moved some heavy elements' by next to nothing, and Bi's in Bi₂Se₃ by over half."], "structure": {"cell": {"a": 7.613}, "sites": [["Sr", "4a", 0, 0, 0], ["Y", "4c", 0.25, 0.25, 0.25], ["Ir", "16e", 0.6249, 0.6249, 0.6249]], "relaxed_in": "r²SCAN", "starting_structure": "a calculated one from the Alexandria database"}, "values": {"sites": {"Sr": {"Vzz_1e21_V_per_m2": 0.0}, "Y": {"Vzz_1e21_V_per_m2": 0.0}, "Ir": {"Vzz_1e21_V_per_m2": -21.1, "asymmetry": 0.0, "Vzz_axis": "along ⟨111⟩", "isotope": "191Ir", "quadrupole_coupling_size_MHz": 416, "highest_NQR_line_MHz": 208}}}, "ground_state": {"method": "r²SCAN", "program": "dft", "energy_above_hull_meV_per_atom": 40, "magnetic_order": "none"}, "notes_on_the_results": {"notes": ["Among the atoms of Ir, Vzz lies along 4 different directions.", "By Löwdin's projections in the DFT code, Ir's d orbitals hold 7.99 electrons, and dxy + dx²−y² − (dxz + dyz)/2 − dz² is +0.32, with z along the axis of Vzz. These counts move charge from anions to cations, so they compare only between sites with like neighbours, and to about 0.03 electron. A positive imbalance makes Vzz more positive, but uneven p orbitals, which aren't counted, often outweigh it.", "The gradient at Ir is less sure than the known error says."]}, "run_times": {"this_property": ["r²SCAN single point with electric field gradients (6 atoms, 15×15×15 k-mesh): 22 s on 4 vCPUs (Intel Xeon).", "r²SCAN single point with electric field gradients on a coarser k-mesh as a check (6 atoms, 12×12×12 k-mesh): 47 s on 4 vCPUs (Intel Xeon).", "r²SCAN single point (6 atoms, 9×9×9 k-mesh): 11 s on 4 vCPUs (AMD EPYC).", "Together these used 5.3 vCPU-minutes."]}}